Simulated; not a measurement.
{"formula": "Ra2NiNpO6", "space_group": "Fm-3m", "property": "magnetic ground state among collinear orders", "method": {"name": "r²SCAN+U (U = 2.4 eV on Ni)", "program": "dft", "known_error": "On oxides and halides with a U in our tests, it told rightly whether a magnet has a net moment or is an antiferromagnet in 158 of 184, missed measured ordered moments by 0.3 μB on average, and gave an order to 10 of 11 that really have none."}, "notes": ["The moments are spins alone, and a site's is that within a sphere whose radius is about 0.4 of its atom's shortest bond.", "The values with spin–orbit coupling rest on a further run, with no atom moved and the spins started along c. All the others leave it out. A small change in an actinide's spin doesn't show that the coupling matters little.", "Nearly all the compounds of Ra from which the hull is built are copies of like elements' compounds, so a missing competing phase is likelier than usual.", "A partly filled 5f shell has several states in r²SCAN, and a calculation can end in one that is up to 0.1 eV per atom above the lowest, with another gap and another ranking of the magnetic orders.", "The moments on neptunium are the spins alone, without the orbital moment, which opposes the spin and is usually as large or larger. The real moments on neptunium, and their order, may be quite different, or they may vanish.", "The fillings of the 5f orbitals in these states weren't compared, so some of the difference between them may not be a coupling of the spins.", "r²SCAN puts the filled 5f levels of neptunium too high and the empty ones too low, so the real gap may be much wider than r²SCAN's, as it was by 1.5 to 2 eV in our tests of three dioxides.", "With spin–orbit coupling a gap in r²SCAN+U is usually too narrow, so it needn't be nearer the real one than the gap without."], "caution": "Some of these results are doubtful; see the notes after them.", "structure": {"cell": {"a": 8.422}, "sites": [["Ra", "8c", 0.25, 0.25, 0.25], ["Ni", "4a", 0, 0, 0], ["Np", "4b", 0.5, 0.5, 0.5], ["O", "24e", 0.2533, 0, 0]], "relaxed_in": "r²SCAN+U (U = 2.4 eV on Ni)", "starting_structure": "a guess, made by putting other elements into another crystal's structure, with its cell estimated from like compounds, by learned potentials and a fit to DFT's volumes"}, "values": {"magnetic_order": "ferromagnetic", "kind_of_order_is_decided_in_this_method": true, "net_moment_μB_per_formula_unit": 3.0, "magnetisation_T": 0.23, "site_moments_μB": {"Ni": 1.68, "Np": 1.14}, "with_spin_orbit": {"sizes_of_spin_moments_μB": {"Ni": 1.68, "Np": 1.07}, "net_spin_moment_μB_per_formula_unit": 2.94}, "without_it_on_the_same_k_points": {"sizes_of_spin_moments_μB": {"Ni": 1.68, "Np": 1.14}, "net_spin_moment_μB_per_formula_unit": 3.0}, "list_of_orders": [{"order": "parallel spins", "energy_meV_per_magnetic_atom": 0}, {"order": "spins opposed in 1/6 of the Ni–Np pairs at 4.21 Å", "energy_meV_per_magnetic_atom": 12.7}, {"order": "spins opposed in 1/3 of the Ni–Np pairs at 4.21 Å", "energy_meV_per_magnetic_atom": 23}, {"order": "spins opposed in half of the Ni–Np pairs at 4.21 Å", "energy_meV_per_magnetic_atom": 39}, {"order": "Ni opposed to Np (spins opposed in all of the Ni–Np pairs at 4.21 Å) (0.9 μB on Np)", "energy_meV_per_magnetic_atom": 73}]}, "ground_state": {"method": "r²SCAN+U", "program": "dft", "energy_above_hull_meV_per_atom": 0}, "notes_on_the_results": {"notes": ["By their coarse meshes of k-points, the list's energies can be several meV off.", "The pairs that O bridges at over 140° are Ni–O–Np at 4.21 Å (180°).", "This is the lowest state found from seven collinear starts. The list's distances and energies, per Ni or Np atom, are from rougher runs with fewer k-points, on the structure relaxed from parallel spins. With the full k-points, and relaxed only where that promised a gain, the best other state of short period (spins opposed in 1/3 of the pairs at 4.21 Å) lies 23 meV per Ni or Np atom higher. An order that turns over less often, as with two layers up and two down, or unevenly, as with one spin in four, lies closer to parallel spins, at +12.7 meV per Ni or Np atom in the rougher runs, but isn't counted as the best other state. The list leaves out further states, from +48 up."]}}